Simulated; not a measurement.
{"formula": "GeSi15", "space_group": "P1", "property": "effective masses", "method": {"name": "r²SCAN without spin–orbit coupling or phonons, as the bare bands' conductivity masses, averaged over each edge's carriers at 300 K", "program": "The DFT code and BoltzTraP2 26.3.1", "known_error": "In our tests against HSE06 with spin–orbit coupling, r²SCAN's mean masses were 8% off for the electrons of 12 semiconductors and 13% off for the holes of nine, which were mostly too light."}, "notes": ["A carrier's mass is the harmonic mean over directions.", "The distance to the next band is the least at one k-point, among the states within 0.1 eV of the edge.", "The calculated cell is nearly 16 copies of a smaller one. That folds the bands, so the next band can be the same one, brought from another wavevector."], "caution": "Some of these results are doubtful; see the notes after them.", "structure": {"cell": {"a": 7.718, "b": 8.628, "c": 11.573, "alpha": 107.35, "beta": 90, "gamma": 116.57}, "sites": [["Ge", "1a", 0, 0, 0], ["Ge", "1a", 0.1883, 0.8741, 0.2509], ["Si", "1a", 0.0295, 0.5575, 0.1235], ["Si", "1a", 0.0632, 0.6244, 0.7505], ["Si", "1a", 0.0952, 0.1892, 0.8727], ["Si", "1a", 0.125, 0.2498, 0.5003], ["Si", "1a", 0.1564, 0.8118, 0.6255], ["Si", "1a", 0.2192, 0.4371, 0.3753], ["Si", "1a", 0.2507, 0.4994, 0.9998], ["Si", "1a", 0.2864, 0.0656, 0.1255], ["Si", "1a", 0.3133, 0.1243, 0.7494], ["Si", "1a", 0.3443, 0.6876, 0.8758], ["Si", "1a", 0.3757, 0.749, 0.5016], ["Si", "1a", 0.4065, 0.3117, 0.6246], ["Si", "1a", 0.4391, 0.3762, 0.2508], ["Si", "1a", 0.4725, 0.9376, 0.3781], ["Si", "1a", 0.5012, 0.0001, 0.0001], ["Si", "1a", 0.5316, 0.5623, 0.1253], ["Si", "1a", 0.5619, 0.6235, 0.7506], ["Si", "1a", 0.5939, 0.1865, 0.8748], ["Si", "1a", 0.6264, 0.2507, 0.5004], ["Si", "1a", 0.6566, 0.8118, 0.6265], ["Si", "1a", 0.6871, 0.8742, 0.251], ["Si", "1a", 0.7196, 0.4383, 0.3757], ["Si", "1a", 0.7492, 0.4979, 1], ["Si", "1a", 0.7789, 0.0629, 0.1275], ["Si", "1a", 0.8126, 0.1252, 0.7495], ["Si", "1a", 0.8421, 0.6828, 0.874], ["Si", "1a", 0.8749, 0.7499, 0.5014], ["Si", "1a", 0.9071, 0.313, 0.6251], ["Si", "1a", 0.9375, 0.3747, 0.251], ["Si", "1a", 0.9664, 0.9376, 0.377]], "relaxed_in": "r²SCAN", "starting_structure": "a calculated one from the Open Quantum Materials Database"}, "values": {"electron_mass_mₑ": 0.27, "electron_masses_by_direction_mₑ": {"at 8° from the normal to the ab plane": 0.3, "across that direction": 0.26}, "electron_density_of_states_mass_mₑ": 1.0, "effective_density_of_conduction_states_at_300_K_per_cm3": 2.5e+19, "distance_to_the_next_conduction_band_eV": 0.05, "hole_mass_mₑ": 0.32, "hole_masses_by_direction_mₑ": {"at 12° from [1−1−1]": 0.31, "at 19° from [110]": 0.32, "at 15° from [101]": 0.33}, "hole_density_of_states_mass_mₑ": 1.1, "effective_density_of_valence_states_at_300_K_per_cm3": 2.9e+19, "distance_to_the_next_valence_band_eV": 0.0}, "ground_state": {"method": "r²SCAN", "program": "dft", "energy_above_hull_meV_per_atom": 2, "magnetic_order": "none"}, "notes_on_the_results": {"notes": ["Three bands meet at the valence top.", "A check of the slopes at some points suggests that the interpolation makes the electrons about 8% too light.", "The remaining notes are on the crystal's structure and ground state.", "At its size, the gap in r²SCAN is typically 20 to 40% too narrow, by our tests, and can be under half the real one."]}, "run_times": {"this_property": ["r²SCAN single point with band energies, 7 runs (32 atoms, 48 k-points): from 26 s (bands at 1 k-point) to 2.1 min (bands at 300 k-points) on 16 vCPUs (AMD EPYC), summing to 9.9 min.", "BoltzTraP2, band interpolation and Boltzmann transport (32 atoms, 7 bands, 712 irreducible k-points): 23 s on 4 vCPUs (Intel Xeon).", "Together these used 2.7 vCPU-hours."]}}